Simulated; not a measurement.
{"formula": "La2Mn2Zn15", "space_group": "R-3m", "property": "altermagnetism and spin splitting", "method": {"name": "r²SCAN", "program": "dft", "known_error": "Its classing of a given order agreed with a second analysis for all 137 antiferromagnets in our tests, so it is as sure as the calculated order and structure."}, "notes": ["These values belong to the calculated collinear order, which may well not be the real one, and another order would have others.", "The remaining notes are on the crystal's structure and ground state.", "r²SCAN can give a metal moments that are too large, or that the real one lacks, and can choose the wrong order."], "values": {"is_altermagnet": false, "largest_spin_moment_within_a_sphere_μB": 3.89}, "structure": {"cell": {"a": 9.036, "c": 13.236}, "sites": [["La", "6c", 0, 0, 0.3397], ["Mn", "6c", 0, 0, 0.0976], ["Zn", "9d", 0.5, 0, 0.5], ["Zn", "18f", 0.2852, 0, 0], ["Zn", "18h", 0.1658, 0.8342, 0.4867]], "relaxed_in": "r²SCAN", "starting_structure": "a calculated one from the Alexandria database"}, "ground_state": {"method": "r²SCAN", "program": "dft", "energy_above_hull_meV_per_atom": 10, "magnetic_order": "antiferromagnetic"}, "notes_on_the_results": {"notes": ["In the calculated order, spins are opposed in all of the Mn–Mn pairs at 2.58 Å. The real crystal's pattern can be another.", "It isn't an altermagnet, since an inversion takes one spin's atoms to the other's, which makes the two spins' bands the same at every k-point. None of the orders that were searched is one."]}}